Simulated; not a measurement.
{"formula": "In6GaSn2", "space_group": "C2/m", "property": "relaxed structure and formation energy", "method": {"name": "r²SCAN", "program": "dft", "known_error": "On alloys and other crystals with few anions or none in our tests, it missed measured formation enthalpies by 0.05 eV per atom and volumes by 1.5% on average. Its competing phases and elements may have used any of our builds. Put on one zero, their energies agreed within 0.13 meV per atom in nine of ten, but about one magnetic run in fifty ended in another state."}, "notes": ["DFT took every step of the relaxation. No distortion of lower symmetry was looked for, except any that an order of spins or orbitals brings, so the crystal may be unstable against one.", "The hull is built from a list of measured and predicted phases of these elements, in the same method. Most of those were relaxed by a learned potential and then loosely by DFT, which in a few left the potential's cell as it was.", "The states at the Fermi level are averaged over about 0.1 eV.", "A label such as In1 counts that element's sites, in the structure's order.", "The formation energy is relative to tetragonal In, α-Ga and grey Sn.", "Our list of phases has no other structure of this formula, so none was compared.", "r²SCAN puts grey tin, the reference for Sn, about 0.1 eV per atom too far below white tin, the metal (against the real difference in Mehl et al., arXiv:2010.07168). So a metal's formation energy can be about 0.1 eV too high for each Sn atom, as our fit to measured intermetallics also finds, with a wide scatter. That changes its energy above the hull only where elemental Sn is a competing phase."], "caution": "Some of these results are doubtful; see the notes after them.", "structure": {"cell": {"a": 11.668, "b": 4.354, "c": 10.336, "beta": 117.05}, "sites": [["In", "4i", 0.0341, 0, 0.3298], ["In", "4i", 0.3421, 0, 0.4277], ["In", "4i", 0.3514, 0, 0.117], ["Ga", "2a", 0, 0, 0], ["Sn", "4i", 0.3252, 0, 0.806]], "relaxed_in": "r²SCAN", "before_relaxation": {"source": "a calculated one from the Alexandria database", "space_group": "C2/m", "cell": {"a": 12.189, "b": 3.736, "c": 10.9, "beta": 105.81}, "sites": [["In", "4i", 0.0141, 0, 0.3456], ["In", "4i", 0.3181, 0, 0.4212], ["In", "4i", 0.3504, 0, 0.1151], ["Ga", "2a", 0, 0, 0], ["Sn", "4i", 0.3433, 0, 0.8093]]}}, "values": {"formation_energy_eV_per_atom": 0.074, "energy_above_hull_meV_per_atom": 87, "cohesive_energy_eV_per_atom": 2.57, "band_gap_eV": 0.0, "states_at_fermi_level_per_eV_per_atom": 0.39, "unenhanced_sommerfeld_coefficient_mJ_per_K2_per_mol_of_atoms": 0.91, "density_g_per_cm3": 7.07, "volume_Å3_per_atom": 25.98, "magnetic_order": "none", "formation_energy_with_spin_orbit_eV_per_atom": 0.074, "band_gap_with_spin_orbit_eV": 0.0, "states_at_fermi_level_with_spin_orbit_per_eV_per_atom": 0.39, "dimensions_of_bonding": 3, "is_polar": false, "nearest_neighbours_Å": {"Ga–Sn": 3.03, "In–Sn": 3.09, "In–In": 3.13}, "neighbours": {"In1": "7 In at 3.13 to 3.58 Å, 1 Ga at 3.25 Å and 2 Sn at 3.39 Å", "In2": "7 In at 3.13 to 3.58 Å and 2 Sn at 3.18 Å", "In3": "4 Sn (1 at 3.09, 2 at 3.33 and 1 at 3.48 Å), 5 In (2 at 3.14, 1 at 3.26 and 2 at 3.31 Å) and 2 Ga at 3.33 Å", "Ga": "4 Sn at 3.03 Å and 6 In (2 at 3.25 and 4 at 3.33 Å)", "Sn": "2 Ga at 3.03 Å and 8 In at 3.09 to 3.48 Å"}, "lowest_mixture_of_other_formulas": [{"formula": "In", "space_group": "Cmce", "share_of_atoms": 0.667, "formation_energy_eV_per_atom": -0.019, "lies_below_the_elements_reference": true, "structure_is_by_analogy": true}, {"formula": "Sn", "share_of_atoms": 0.222}, {"formula": "Ga", "share_of_atoms": 0.111}], "energy_above_that_mixture_meV_per_atom": 87}, "notes_on_the_results": {"notes": ["The values with spin–orbit coupling rest on a further run, with no atom moved. All the others leave it out. The coupling's change in the states at the Fermi level is only rough, above all near a band's edge, since its tetrahedra aren't corrected for the bands' curvature.", "The crystal's relaxation moved far from the starting structure.", "Started from a learned potential's guess instead, DFT relaxes the crystal into another form, which isn't clearly lower.", "No moments survive from a start with parallel spins."]}, "run_times": {"relaxation_and_ground_state": ["The learned potential PET-MAD, first guess at the structure, which DFT may not use (9 atoms): 19 s on 4 vCPUs (AMD EPYC).", "r²SCAN single point, 4 runs (9 atoms): from 13 s (162 k-points, light settings) to 17 s (60 k-points, spin-polarised) on 4 vCPUs (AMD EPYC), summing to 60 s.", "r²SCAN single point, 4 runs (9 atoms): from 8 s (160 k-points, spin-polarised, light settings) to 9 s (432 k-points) on 16 vCPUs (AMD EPYC), summing to 34 s.", "r²SCAN relaxation, 8 runs (9 atoms): from 7 s (100 k-points, 3 steps) to 53 s (400 k-points, 16 steps) on 16 vCPUs (AMD EPYC), summing to 3.8 min.", "r²SCAN single point with band energies (9 atoms, 240 k-points, bands at 315 k-points): 17 s on 16 vCPUs (AMD EPYC).", "r²SCAN single point with density of states (9 atoms, 100 k-points, 800-point k-mesh for the density of states): 13 s on 16 vCPUs (AMD EPYC).", "r²SCAN+SOC single point with density of states (9 atoms, 100 k-points, 800-point k-mesh for the density of states): 35 s on 16 vCPUs (AMD EPYC).", "Together these used 92 vCPU-minutes."]}}